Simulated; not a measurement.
{"formula": "CsAlP2Se2S5", "space_group": "C2", "property": "relaxed structure and formation energy", "method": {"name": "r²SCAN+rVV10", "program": "dft"}, "notes": ["A learned potential took the relaxation's first steps, and DFT finished it. No distortion of lower symmetry was looked for, except any that an order of spins or orbitals brings, so the crystal may be unstable against one.", "The hull is built from a list of measured and predicted phases of these elements, in the same method. Most of those were relaxed by a learned potential and then loosely by DFT, which in a few left the potential's cell as it was.", "A label such as S1 counts that element's sites, in the structure's order.", "Our list of phases has no other structure of this formula, so none was compared.", "The gap in r²SCAN+rVV10 is typically 20 to 30% too narrow, by our tests."], "values": {"formation_energy_eV_per_atom": -0.717, "energy_above_hull_meV_per_atom": 7, "cohesive_energy_eV_per_atom": 3.66, "band_gap_eV": 2.52, "gap_is_direct": false, "least_direct_gap_eV": 2.55, "density_g_per_cm3": 3.13, "volume_Å3_per_atom": 26.09, "magnetic_order": "none", "dimensions_of_bonding": 3, "is_polar": true, "nearest_neighbours_Å": {"P–S": 2.02, "P–Se": 2.17, "Al–S": 2.39, "Cs–S": 3.53}, "neighbours": {"Cs": "10 S (6 at 3.53 to 3.70 and 4 at 4.27 to 4.34 Å) and 2 Se at 3.60 Å [2 more S at 5.19 Å]", "Al": "4 S (2 at 2.39 and 2 at 2.46 Å) and 2 Se at 2.57 Å [AlS₄Se₂ octahedron, angles 83 to 104°]", "P": "3 S (1 at 2.02, 1 at 2.03 and 1 at 2.15 Å) and 1 Se at 2.17 Å", "Se": "1 P at 2.17 Å, 1 Al at 2.57 Å (P–Se–Al 112°) and 1 Cs at 3.60 Å", "S1": "2 P at 2.15 Å (109° apart) and 2 Cs at 3.53 Å", "S2 and S3": "1 P at 2.02 to 2.03 Å, 1 Al at 2.39 to 2.46 Å (P–S–Al 85 to 87°) and 2 Cs (1 at 3.60 to 3.70 and 1 at 4.27 to 4.34 Å)"}, "shortest_distances_of_other_pairs_Å": {"Cs–P": 4.2}, "lowest_mixture_of_other_formulas": [{"formula": "CsAlP2S7", "space_group": "C2", "share_of_atoms": 0.636, "formation_energy_eV_per_atom": -0.786, "structure_is_from": "OQMD"}, {"formula": "CsPSe6", "space_group": "P2/c", "share_of_atoms": 0.145, "formation_energy_eV_per_atom": -0.436, "structure_is_from": "the Materials Project"}, {"formula": "Al2S3", "space_group": "I4_1/amd", "share_of_atoms": 0.083, "formation_energy_eV_per_atom": -1.26, "structure_is_from": "the Materials Project"}, {"formula": "Cs3P4Se9", "space_group": "P2_1/c", "share_of_atoms": 0.079, "formation_energy_eV_per_atom": -0.643, "structure_is_by_analogy": true}, {"formula": "PSe", "space_group": "P2_1/c", "share_of_atoms": 0.056, "formation_energy_eV_per_atom": -0.082, "structure_is_from": "the Materials Project"}], "energy_above_that_mixture_meV_per_atom": 7}, "structure": {"cell": {"a": 8.661, "b": 9.902, "c": 6.72, "beta": 95.25}, "sites": [["Cs", "2a", 0, 0, 0], ["Al", "2b", 0, 0.5942, 0.5], ["P", "4c", 0.199, 0.2373, 0.5729], ["Se", "4c", 0.1327, 0.415, 0.7343], ["S", "2b", 0, 0.1106, 0.5], ["S", "4c", 0.1685, 0.6146, 0.2385], ["S", "4c", 0.1791, 0.76, 0.6672]], "relaxed_in": "r²SCAN+rVV10", "before_relaxation": {"source": "a calculated one from the Open Quantum Materials Database", "space_group": "C2", "cell": {"a": 8.728, "b": 10.05, "c": 7.014, "beta": 95.35}, "sites": [["Cs", "2a", 0, 0, 0], ["Al", "2b", 0, 0.5861, 0.5], ["P", "4c", 0.2006, 0.2301, 0.5686], ["Se", "4c", 0.1377, 0.4094, 0.7229], ["S", "2b", 0, 0.1065, 0.5], ["S", "4c", 0.1698, 0.6067, 0.2493], ["S", "4c", 0.1773, 0.7501, 0.6628]]}}, "notes_on_the_results": {"notes": ["Through its 2 Se and 4 S, Al shares edges with 2 P, and corners with 2 P. Through its 1 Se and 3 S, P shares an edge with 1 Al, and corners with 1 Al and 1 P (P–S–P 109°). That count leaves out Cs.", "The formation energy is relative to bcc Cs, fcc Al, black P (measured enthalpies usually start from red P or else from white P, which lies higher), trigonal Se and orthorhombic S₈.", "No moments survive from a start with parallel spins.", "The band gap is indirect, from a point near k = (0, 0.25, 0) to Γ. At their nearest, the two edges' k-points lie 0.16 Å⁻¹ apart. The least direct gap lies at Γ. Here k is in the reciprocal axes of the conventional cell."], "on_the_method": {"known_error": "On compounds with a large volume per atom in our tests, it missed measured formation enthalpies by 0.06 eV per atom and volumes by 1.7% on average. Its competing phases and elements may have used any of our builds. Put on one zero, their energies agreed within 0.13 meV per atom in nine of ten, but about one magnetic run in fifty ended in another state."}}, "run_times": {"relaxation_and_ground_state": ["The learned potential PET-MAD, first guess at the structure, which DFT may not use (11 atoms): 12 s on 4 vCPUs (AMD EPYC).", "r²SCAN+rVV10 single point (11 atoms, 36 k-points, spin-polarised): 25 s on 4 vCPUs (Intel Xeon).", "r²SCAN+rVV10 single point (11 atoms, 150 k-points): 15 s on 16 vCPUs (Intel Xeon).", "r²SCAN+rVV10 relaxation (11 atoms, 36 k-points, 8 steps): 22 s on 16 vCPUs (Intel Xeon).", "r²SCAN+rVV10 single point with band energies (11 atoms, 36 k-points, bands at 85 k-points): 15 s on 16 vCPUs (Intel Xeon).", "r²SCAN+rVV10 single point with band energies (11 atoms, 36 k-points, bands at 29 k-points): 24 s on 4 vCPUs (Intel Xeon).", "Together these used 18 vCPU-minutes."]}}